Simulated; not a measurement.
{"formula": "Ge5As2Te8", "space_group": "P-3m1", "property": "electric field gradients and quadrupole couplings", "method": {"name": "r²SCAN+rVV10", "program": "dft", "known_error": "These runs use's own PAW data, which differ from the ground state's."}, "notes": ["The gradients are for atoms at rest. Vzz is the tensor's principal value of largest size. A coupling is the size of eQVzz/h, for the isotope's tabulated quadrupole moment Q (Stone, IAEA, INDC(NDS)-0833, 2021). A site's number counts its element's sites in the structure's order.", "Spin–orbit coupling is left out, which can move the gradients at and beside Te. In our tests it moved some heavy elements' by next to nothing, and Bi's in Bi₂Se₃ by over half."], "caution": "Some of these results are doubtful; see the notes after them.", "structure": {"cell": {"a": 4.148, "c": 27.017}, "sites": [["Ge", "1a", 0, 0, 0], ["Ge", "2d", "1/3", "2/3", 0.1285], ["Ge", "2d", "1/3", "2/3", 0.7425], ["As", "2c", 0, 0, 0.3883], ["Te", "2c", 0, 0, 0.1921], ["Te", "2d", "1/3", "2/3", 0.32], ["Te", "2d", "1/3", "2/3", 0.5553], ["Te", "2d", "1/3", "2/3", 0.936]], "relaxed_in": "r²SCAN+rVV10", "starting_structure": "a calculated one from the Materials Project"}, "values": {"sites": {"Ge1": {"Vzz_1e21_V_per_m2": 0.26, "asymmetry": 0.0, "isotope": "73Ge", "quadrupole_coupling_size_MHz": 1.24, "highest_NQR_line_MHz": 0.206}, "Ge2": {"Vzz_1e21_V_per_m2": 0.25, "asymmetry": 0.0, "isotope": "73Ge", "quadrupole_coupling_size_MHz": 1.19, "highest_NQR_line_MHz": 0.198}, "Ge3": {"Vzz_1e21_V_per_m2": 0.38, "asymmetry": 0.0, "isotope": "73Ge", "quadrupole_coupling_size_MHz": 1.82, "highest_NQR_line_MHz": 0.304}, "As": {"Vzz_1e21_V_per_m2": -1.01, "asymmetry": 0.0, "Vzz_axis": "along c", "isotope": "75As", "quadrupole_coupling_size_MHz": 7.6, "highest_NQR_line_MHz": 3.8}, "Te1": {"Vzz_1e21_V_per_m2": 2.83, "asymmetry": 0.0}, "Te2": {"Vzz_1e21_V_per_m2": 4.54, "asymmetry": 0.0}, "Te3": {"Vzz_1e21_V_per_m2": -12.4, "asymmetry": 0.0}, "Te4": {"Vzz_1e21_V_per_m2": 2.42, "asymmetry": 0.0}}}, "ground_state": {"method": "r²SCAN+rVV10", "program": "dft", "energy_above_hull_meV_per_atom": 37, "magnetic_order": "none"}, "notes_on_the_results": {"notes": ["At As, a coarser mesh of k-points changes the gradient by 10%.", "By Löwdin's projections in the DFT code, As's p orbital along the axis of Vzz holds 1.02 electrons, and the two across it 1.00 each on average. These counts move charge from anions to cations, so they compare only between sites with like neighbours, and to about 0.03 electron. In our tests an imbalance of under 0.2 electron followed the gradient poorly.", "At Ge1, Ge2, Ge3, Te1, Te2, Te3 and Te4, a coarser mesh of k-points may change the gradient by up to a quarter, or by 0.04 × 10²¹ V/m² where it is small.", "The remaining notes are on the crystal's structure and ground state.", "Learned potentials relaxed some other structures of this formula and put them higher, and DFT didn't calculate them, so one may still be lower.", "The ground state's bands, in r²SCAN+rVV10, touch or overlap only slightly, and that functional can close a real gap."]}, "run_times": {"this_property": ["r²SCAN+rVV10 single point with electric field gradients (15 atoms, 450 k-points): 2.3 min on 4 vCPUs (Intel Xeon).", "r²SCAN+rVV10 single point with electric field gradients on a coarser k-mesh as a check (15 atoms, 288 k-points): 75 s on 4 vCPUs (Intel Xeon).", "r²SCAN+rVV10 single point (15 atoms, 144 k-points): 13 s on 16 vCPUs (AMD EPYC).", "Together these used 18 vCPU-minutes."]}}